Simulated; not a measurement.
{"formula": "Zr2Fe", "space_group": "I4/mcm", "property": "shifts of the vibrations at Γ with pressure", "method": {"name": "harmonic modes at Γ, from force constants by displacements in r²SCAN, in cells with 2% less and more volume, with the shape and atoms relaxed, in the same magnetic order", "program": "The DFT code, with our own scripts for the modes and their slopes", "known_error": "In our only test on a metal, Sb, the slope was nearly twice the measured one, while in 14 insulators without moments, half of 62 measured slopes, all under 10 cm⁻¹ per GPa, were met within 0.4."}, "notes": ["A Grüneisen parameter is −d ln ν/d ln V, and a slope is that times the frequency over the bulk modulus, both at zero pressure and 0 K.", "In our tests, two codes' Grüneisen parameters differed by up to 0.15 for lines above 170 cm⁻¹, and mostly by up to 0.4 for those from 90 to 150, and none under 90 was compared. For a line near 90 cm⁻¹ that pressure softens fast, they were −5.9 and −4.4.", "In our tests on 20 non-magnetic metals in r²SCAN, 1.5 times the k-points along each axis changed the highest line's Grüneisen parameter by 3% or less in 18, and by 10 and 14% in the other two.", "The k-points can move a metal's low modes far: in our tests a denser mesh raised one by half in one metal, and made a large imaginary one real in another.", "The remaining notes are on the crystal's structure and ground state.", "r²SCAN puts the magnetic metals Cr, Fe and Co too low in energy beside many of their compounds, so one that has been made can seem unstable, most of all where that element is among its competing phases.", "r²SCAN can give a metal moments that are too large, or that the real one lacks, and can choose the wrong order."], "caution": "Some of these results are doubtful; see the notes after them.", "structure": {"cell": {"a": 6.626, "c": 5.197}, "sites": [["Zr", "8h", 0.1642, 0.6642, 0], ["Fe", "4a", 0, 0, 0.25]], "relaxed_in": "r²SCAN", "starting_structure": "a measured one from the Crystallography Open Database"}, "values": {"highest_mode_slope_cm-1_per_GPa": 2.7, "highest_mode_gruneisen_parameter": 1.32, "least_gruneisen_parameter_of_modes_from_50_cm-1": 0.4, "modes": [{"frequency_cm-1": 102, "symmetry": "Eu", "allowed_in": "infrared", "gruneisen_parameter": 1.1, "slope_cm-1_per_GPa": 1.1, "kinetic_energy_and_motion": "Zr 79%, Fe 21%"}, {"frequency_cm-1": 116, "symmetry": "A2g", "allowed_in": "neither Raman nor infrared", "gruneisen_parameter": 1.8, "slope_cm-1_per_GPa": 2.0, "kinetic_energy_and_motion": "Zr 75%, Fe 25%"}, {"frequency_cm-1": 137, "symmetry": "B1u", "allowed_in": "neither Raman nor infrared", "gruneisen_parameter": 2.2, "slope_cm-1_per_GPa": 3.0, "kinetic_energy_and_motion": "Zr 100%"}, {"frequency_cm-1": 142, "symmetry": "B1g", "allowed_in": "Raman", "gruneisen_parameter": 1.3, "slope_cm-1_per_GPa": 1.8, "kinetic_energy_and_motion": "Zr 100%"}, {"frequency_cm-1": 145, "symmetry": "A2u", "allowed_in": "infrared", "gruneisen_parameter": 0.4, "slope_cm-1_per_GPa": 0.5, "kinetic_energy_and_motion": "Fe 77%, Zr 23%"}, {"frequency_cm-1": 149, "symmetry": "Eg", "allowed_in": "Raman", "gruneisen_parameter": 1.2, "slope_cm-1_per_GPa": 1.9, "kinetic_energy_and_motion": "Zr 86%"}, {"frequency_cm-1": 172, "symmetry": "B2g", "allowed_in": "Raman", "gruneisen_parameter": 1.75, "slope_cm-1_per_GPa": 3.0, "kinetic_energy_and_motion": "Zr 100%"}, {"frequency_cm-1": 172, "symmetry": "A1g", "allowed_in": "Raman", "gruneisen_parameter": 1.45, "slope_cm-1_per_GPa": 2.5, "kinetic_energy_and_motion": "Zr 100%"}, {"frequency_cm-1": 182, "symmetry": "A2g", "allowed_in": "neither Raman nor infrared", "gruneisen_parameter": 2.18, "slope_cm-1_per_GPa": 4.0, "kinetic_energy_and_motion": "Fe 75%, Zr 25%"}, {"frequency_cm-1": 198, "symmetry": "Eu", "allowed_in": "infrared", "gruneisen_parameter": 1.16, "slope_cm-1_per_GPa": 2.3, "kinetic_energy_and_motion": "Fe 56%, Zr 44%"}, {"frequency_cm-1": 203, "symmetry": "Eg", "allowed_in": "Raman", "gruneisen_parameter": 1.32, "slope_cm-1_per_GPa": 2.7, "kinetic_energy_and_motion": "Fe 86%"}], "bulk_modulus_GPa": 101, "percent_change_of_axes_for_1_percent_of_volume": {"a": 0.32, "c": 0.35}}, "ground_state": {"method": "r²SCAN", "program": "dft", "energy_above_hull_meV_per_atom": 112, "magnetic_order": "ferromagnetic"}, "notes_on_the_results": {"notes": ["If it's really a metal, free electrons largely hide the infrared lines.", "A separate calculation of its harmonic spectrum, by frozen waves, found no imaginary mode at its own wavevectors.", "The remaining notes are on the crystal's structure and ground state.", "Its cell's c ends 7% shorter than in the measured structure from which it began, which is beyond the usual error."]}, "run_times": {"this_property": ["r²SCAN relaxation in a fixed cell, 7 runs (6 atoms, 768 k-points, spin-polarised): from 10 s (1 step) to 19 s (3 steps) on 16 vCPUs (AMD EPYC), summing to 92 s.", "r²SCAN finite-difference Γ-point phonons with their ground state, 3 runs (6 atoms, 768 k-points, spin-polarised): 2.4 to 3.0 min each on 16 vCPUs (AMD EPYC), summing to 7.8 min.", "Together these used 2.5 vCPU-hours."]}}